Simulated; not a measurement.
{"formula": "Ti3Ni4", "space_group": "R-3", "property": "electric field gradients and quadrupole couplings", "method": {"name": "r²SCAN", "program": "our DFT code", "known_error": "In our tests on 74 crystals, 83 quadrupole couplings of various elements lay typically 10% from the measured ones, and within 25% four times in five, though small ones can be far off."}, "notes": ["The gradients are for atoms at rest. Vzz is the tensor's principal value of largest size. A coupling is the size of eQVzz/h, for the isotope's tabulated quadrupole moment Q (Stone, IAEA, INDC(NDS)-0833, 2021). A site's number counts its element's sites in the structure's order."], "caution": "Some of these results are doubtful; see the notes after them.", "structure": {"cell": {"a": 11.158, "c": 5.006}, "sites": [["Ti", "18f", 0.0427, 0.2194, 0.2179], ["Ni", "3a", 0, 0, 0], ["Ni", "3b", 0, 0, 0.5], ["Ni", "18f", 0.0525, 0.2649, 0.7071]], "relaxed_in": "r²SCAN", "starting_structure": "a calculated one from the Materials Project"}, "values": {"sites": {"Ti": {"Vzz_1e21_V_per_m2": -1.25, "asymmetry": 0.11, "Vzz_axis": "towards a neighbouring Ni", "isotope": "49Ti", "quadrupole_coupling_size_MHz": 7.48, "highest_NQR_line_MHz": 1.6}, "Ni1": {"Vzz_1e21_V_per_m2": -3.95, "asymmetry": 0.0, "isotope": "61Ni", "quadrupole_coupling_size_MHz": 15.5, "highest_NQR_line_MHz": 7.74}, "Ni2": {"Vzz_1e21_V_per_m2": -3.49, "asymmetry": 0.0, "isotope": "61Ni", "quadrupole_coupling_size_MHz": 13.7, "highest_NQR_line_MHz": 6.84}, "Ni3": {"Vzz_1e21_V_per_m2": 3.48, "asymmetry": 0.54, "isotope": "61Ni", "quadrupole_coupling_size_MHz": 13.6, "highest_NQR_line_MHz": 7.14}}}, "ground_state": {"method": "r²SCAN", "program": "our DFT code", "energy_above_hull_meV_per_atom": 16, "magnetic_order": "none"}, "notes_on_the_results": {"notes": ["The gradient at Ni1, Ni2 and Ni3 is less sure than the known error says. In our repeats of gradients over 0.3 × 10²¹ V/m² that passed our other checks, our DFT code's and VASP's sizes differed by over a quarter at 17 of 48 sites of Ni and 12 of 44 of Ir, against 4% of all others.", "At Ni1, Ni2 and Ni3, a coarser mesh of k-points may change the gradient by up to a quarter, or by 0.04 × 10²¹ V/m² where it is small."]}, "run_times": {"this_property": ["Our DFT code, r²SCAN single point with electric field gradients, 2 runs (14 atoms): 28 s (490 k-points) and 39 s (1,080 k-points) on 16 vCPUs."]}}